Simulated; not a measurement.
{"formula": "BaCoIO6", "space_group": "P312", "property": "spin–orbit splittings at the band edges", "method": {"name": "r²SCAN with spin–orbit coupling", "program": "dft", "known_error": "In our tests on 11 semiconductors with no atom heavier than tellurium, r²SCAN's split-off energies were typically 5% under the measured ones (in Carrier and Wei, arXiv:cond-mat/0403409), while its gaps are usually too narrow, and its spin splittings have had only one test against measurement (Sakano et al., arXiv:1205.3005)."}, "notes": ["The bands, and so the gap, were made self-consistent with spin–orbit coupling, with no atom moved.", "Coordinates of k are in the reciprocal axes of the conventional cell.", "The remaining notes are on the crystal's structure and ground state.", "The gap in r²SCAN is typically 20 to 30% too narrow, by our tests."], "structure": {"cell": {"a": 5.041, "c": 5.864}, "sites": [["Ba", "1a", 0, 0, 0], ["Co", "1d", "1/3", "2/3", 0.5], ["I", "1f", "2/3", "1/3", 0.5], ["O", "6l", 0.38, 0.0019, 0.6817]], "relaxed_in": "r²SCAN", "starting_structure": "a calculated one, made by putting other elements into a structure from the Materials Project or the Crystallography Open Database and relaxing it with the learned potential PET-OMat"}, "values": {"r²SCAN_gap_without_the_coupling_eV": 2.09, "r²SCAN_gap_with_the_coupling_eV": 2.06, "valence_top_at": "near k = (0.33, 0.33, 0.04)", "conduction_bottom_at": "near k = (0.33, 0.33, 0.04)", "valence_spin_splitting_meV": 64, "conduction_spin_splitting_meV": 11}, "ground_state": {"method": "r²SCAN", "program": "dft", "energy_above_hull_meV_per_atom": 0, "magnetic_order": "none"}, "notes_on_the_results": {"notes": ["Without the coupling, neither edge is a threefold level that lies clear of the other bands, so no split-off energy is given.", "Spins at the valence edge: the band's two branches lie 64 meV apart, with their spins along [0 0 1]. The edge is a valley away from the k-points at which time reversal makes them meet, so it has no linear coefficient. Of such points the band comes nearest to the edge at M, 44 meV lower, near which its branches part by 2αk, with α of 0.11 eV Å roughly along [0 1 0] and next to nothing across it.", "Spins at the conduction edge: the band's two branches lie 11 meV apart, with their spins along [0 0 1]. The edge is a valley away from the k-points at which time reversal makes them meet, so it has no linear coefficient. Of such points the band comes nearest to the edge at L, 204 meV higher, near which its branches part by 2αk, with α of 0.09 eV Å roughly along [0 3 −1] and next to nothing across it."]}, "run_times": {"this_property": ["r²SCAN+SOC single point with band energies (9 atoms, 81 k-points, with a search for the band edges over many further k-points): 16 s on 16 vCPUs (Intel Xeon)."]}}